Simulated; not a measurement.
{"formula": "HgZnCl2", "space_group": "I4/mcm", "property": "spin–orbit splittings at the band edges", "method": {"name": "r²SCAN with spin–orbit coupling", "program": "dft", "known_error": "In our tests on 11 semiconductors with no atom heavier than tellurium, r²SCAN's split-off energies were typically 5% under the measured ones (in Carrier and Wei, arXiv:cond-mat/0403409), while its gaps are usually too narrow, and its spin splittings have had only one test against measurement (Sakano et al., arXiv:1205.3005)."}, "notes": ["The bands, and so the gap, were made self-consistent with spin–orbit coupling, with no atom moved.", "The crystal has an inversion, which with time reversal keeps every level twofold, so no band's spins are split.", "Coordinates of k are in the reciprocal axes of the conventional cell."], "caution": "The crystal's structure or ground state is in some doubt; see the notes after the results.", "structure": {"cell": {"a": 9.008, "c": 6.069}, "sites": [["Hg", "4c", 0, 0, 0], ["Zn", "4b", 0, 0.5, 0.25], ["Cl", "8h", 0.134, 0.634, 0]], "relaxed_in": "r²SCAN+rVV10", "starting_structure": "a calculated one from the Alexandria database"}, "values": {"r²SCAN_gap_without_the_coupling_eV": 0.72, "r²SCAN_gap_with_the_coupling_eV": 0.67, "valence_top_at": "Γ", "conduction_bottom_at": "zone-boundary point k = (0.5, 0.5, 0)", "valence_spin_splitting_meV": 0, "valence_spin_splitting_coefficient_α_eV_Å": 0, "conduction_spin_splitting_meV": 0, "conduction_spin_splitting_coefficient_α_eV_Å": 0}, "ground_state": {"method": "r²SCAN+rVV10", "program": "dft", "energy_above_hull_meV_per_atom": 160, "magnetic_order": "none"}, "notes_on_the_results": {"notes": ["Without the coupling, neither edge is a threefold level that lies clear of the other bands, so no split-off energy is given.", "The remaining notes are on the crystal's structure and ground state.", "At its size, the gap in r²SCAN+rVV10 is typically 20 to 40% too narrow, by our tests, and can be under half the real one."]}, "run_times": {"this_property": ["r²SCAN single point, 2 runs (8 atoms): 7 s (45 k-points) and 14 s (160 k-points) on 4 vCPUs (Intel Xeon).", "r²SCAN single point with band energies, 3 runs (8 atoms, 96 k-points): from 14 s (bands at 18 k-points) to 21 s (bands at 72 k-points) on 4 vCPUs (Intel Xeon), summing to 50 s.", "r²SCAN+SOC single point with band energies (8 atoms, 81 k-points, with a search for the band edges over many further k-points): 21 s on 16 vCPUs (Intel Xeon).", "Together these used 10 vCPU-minutes."]}}